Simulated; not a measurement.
{"step": "cyclo[C(CHCH2)CCHCHCH]* → cyclo[C(CHCH2)CCCHCH]* + H*", "face": "Ru(10-15)", "about": "Part of a network of reactions for the thermal atomic layer deposition of Ru on itself. The slab was cut from the crystal at rev-vdW-DF2's lattice (a = 2.711, c = 4.276 Å), and is 7.2 Å thick, with its lowest 50% of atoms held. It has narrow (0001) terraces, between steps of both close-packed sorts. In rev-vdW-DF2's tests of this slab with Cl, CO and an adatom, a finer k-mesh than the energies' moved an energy of adsorption by up to 0.01 eV (0.6%), a wider cell (where the site was the same) by 0.01 eV (0.6%), and more held layers by 0.13 eV (7.0%), where the percentages are of those energies' mean size.", "method": "Plane-wave PAW DFT in our DFT code. rev-vdW-DF2 made the structures and vibrations, from starts that learned potentials proposed, and r²SCAN+rVV10, optB88-vdW and RPBE are single points on those structures. optB88-vdW is close kin to rev-vdW-DF2, so their agreement shows little, and RPBE has no dispersion, so it binds large fragments too weakly. A star marks what is adsorbed. Each fragment is alone in its cell on a clean face, where a film that grows is crowded and rough. Energies are electronic, with no zero-point energy unless they say so. The slab is Ru80, with its lowest 40 atoms held, in a cell of 1.35 nm² by 25 Å, with a dipole correction. Its k-mesh is 2×2 shifted for structures and 3×3 for energies, which are extrapolated from a Gaussian smearing of 0.2 eV. Each energy had a search for lower electronic states. rev-vdW-DF2's also tested for a magnet, and the other methods have spin only where it found one. Wavenumbers are with the slab held still, so by the reduced mass the stretch of a bond to one of its atoms is too low, by up to about half where that atom is much the lighter. Reactants and products are each at their lowest found, and apart, from runs that aren't among those timed here. Atoms count as bonded within 1.22 times the sum of their covalent radii plus 0.1 Å, and hollows of different stacking aren't told apart.", "search": "The learned potential PET-MAD began 18 scans and 40 guesses with the bonds half made, and refined the lowest, which it also tried at 24 other places. Another learned potential climbed from 32 copies of the lowest tops. DFT tried 3 of the lowest paths, and a lower one may exist. Moves between sites and conformers are taken to be faster than the step. One calculator jumped between all these structures, which is the likely cause of any warning on its trajectory's energy.", "known_errors": ["Against 15 barriers of small molecules on Ru, Rh, Ir and NiAl, derived from measurements (three are those of functionals that match molecular beams, one of them RPBE), the mean absolute error was 0.41 eV (46% of the mean size) in rev-vdW-DF2, 0.50 (55%) in r²SCAN+rVV10, 0.35 (39%) in optB88-vdW and 0.16 (18%) in RPBE. On average rev-vdW-DF2 put the 7 from the gas 0.56 eV (77%) too low, the 5 splittings on the surface 0.29 eV (31%) too low and the 3 recombinations 0.28 eV (22%) too high. In rev-vdW-DF2, 29 differences between them of over 0.2 eV (0.87 on average) were 58% off, and 86% had the right sign. So rev-vdW-DF2 missed our pass mark (0.2 eV and 25%, with differences under 50% off and 85% right in sign). RPBE met it. Trends between faces are barely tested. No measured case had a halogen, a precursor or a large ligand, or was on Mo or a silicide.", "A random 162 steps were searched again on PET-MAD alone, about three times as hard and from another seed. In rev-vdW-DF2 its top was over 0.1 eV lower (about 14% of a typical barrier) in 24, and that much higher in 11. Only 10 of the lower ones were converged saddles that lead to the products, and those were at most 0.5 eV lower.", "As a test of the program alone, VASP made r²SCAN+rVV10 single points on the same structures for 1099 steps of smaller fragments without spin. Its barriers differed from our DFT code's by a mean 0.004 eV (0.6% of their mean size), and by at most 0.03."], "outcome": "The top is a saddle that was converged on DFT's forces, with a negative curvature along its mode. DFT relaxations from its two sides gave the structures before and after it. Those could stop at 0.05 eV/Å, so either may be a shelf and no true minimum.", "top_above_the_reactants_eV": {"rev-vdW-DF2": 0.75, "r²SCAN+rVV10": 0.85, "optB88-vdW": 0.73, "RPBE": 0.58, "range": "0.27 eV, 37% of their mean size (0.12 eV without RPBE)"}, "reaction_energy_eV": {"rev-vdW-DF2": 0.04, "r²SCAN+rVV10": 0.08, "optB88-vdW": -0.01, "RPBE": -0.18, "range": "0.26 eV, of values near zero (0.09 eV without RPBE)", "signs": "differ, but only by RPBE's"}, "rates": {"about": "By transition-state theory, at kT/h over the highest in free energy of the top and the two sides, with no tunnelling, diffusion or count of equivalent paths. Where two fragments meet, a constant is per site, and is to be multiplied by both coverages. The adsorbate's atoms vibrate harmonically on a rigid slab, with imaginary modes and those under 50 cm⁻¹ raised to that, which understates the entropy of what is loosely bound.", "°C": [200, 300, 400], "forward": {"rev-vdW-DF2_zero_point_change_to_the_top_eV": -0.14, "rev-vdW-DF2_prefactor_over_the_top_at_300_°C_per_s": "1.1e+13", "log10_rate_constant_per_s": {"rev-vdW-DF2": [6.5, 7.7, 8.6], "r²SCAN+rVV10": [5.5, 6.9, 7.8], "optB88-vdW": [6.7, 7.9, 8.7], "RPBE": [8.4, 9.2, 9.9], "range": [2.9, 2.3, 2.1], "range_without_RPBE": [1.2, 1.0, 0.9]}}, "backward": {"rev-vdW-DF2_zero_point_change_to_the_top_eV": -0.02, "rev-vdW-DF2_prefactor_over_the_top_at_300_°C_per_s": "5.3e+12", "log10_rate_constant_per_s": {"rev-vdW-DF2": [5.4, 6.7, 7.6], "r²SCAN+rVV10": [4.7, 6.2, 7.2], "optB88-vdW": [5.1, 6.4, 7.4], "RPBE": [4.9, 6.3, 7.3], "range": [0.7, 0.5, 0.4], "range_without_RPBE": [0.7, 0.5, 0.4]}}}, "in_rev-vdW-DF2": {"apart": {"cyclo[C(CHCH2)CCHCHCH]*": "C to 1 Ru (×5); C to 3 Ru; C to 2 Ru", "cyclo[C(CHCH2)CCCHCH]*": "C to 1 Ru (×5); C to 2 Ru (×2)", "H*": "H to 2 Ru"}, "along_the_path": {"before": {"eV_against_the_top_on_the_structures_mesh": -0.33, "parting_C8–H9_Å": 1.14, "bonded": "C to 1 Ru (×5); C to 2 Ru (×2); H to 1 Ru"}, "top": {"eV_against_the_top_on_the_structures_mesh": 0.0, "parting_C8–H9_Å": 1.58, "bonded": "C to 1 Ru (×4); C to 2 Ru (×2); H to 1 Ru"}, "after": {"eV_against_the_top_on_the_structures_mesh": -0.61, "parting_C8–H9_Å": 2.97, "bonded": "C to 1 Ru (×4); C to 2 Ru (×2); H to 3 Ru"}}, "at_the_top": {"bonds_to_the_slab_Å": {"C1–Ru(s)": [2.21], "C4–Ru(s)": [2.18], "C7–Ru(s)": [2.08, 2.21], "C8–Ru(s)": [2.11, 2.18], "H9–Ru(s)": [1.67], "C10–Ru(s)": [2.44], "C12–Ru(s)": [2.15]}, "own_bonds_Å": {"C1–C4": 1.42, "C4–C6": 1.44, "C6–C7": 1.48, "C7–C8": 1.45, "C8–C10": 1.49, "C6–C12": 1.46, "C10–C12": 1.45}, "bader_charge_e": -0.94, "bader_charges_e": {"C1": -0.15, "C4": -0.1, "C6": -0.07, "C7": -0.29, "C8": -0.25, "C10": -0.15, "C12": -0.14}, "work_function_eV": {"clean": 4.87, "with_it": 4.44}, "d_band_centre_of_the_bonded_atoms_when_clean_eV": -1.45, "largest_move_of_a_slab_atom_Å": 0.15, "wavenumbers_cm-1": "832i 87 134 223 246 304 309 317 393 436 466 501 566 582 620 671 690 750 810 842 866 902 961 992 995 1099 1161 1172 1214 1239 1321 1400 1454 1793 2987 3009 3028 3081 3088", "structure_Å": "C1 0.00 0.00 2.09; H2 0.13 -1.02 2.47; H3 0.68 0.73 2.54; C4 -1.28 0.38 1.61; H5 -2.05 -0.39 1.48; C6 -1.69 1.72 1.29; C7 -2.90 2.07 0.51; C8 -3.01 3.52 0.51; H9 -4.39 4.13 1.01; C10 -1.86 4.09 1.26; H11 -1.91 5.05 1.79; C12 -1.10 2.96 1.78; H13 -0.42 3.02 2.63; Ru(s) 0.10 0.38 -0.08; Ru(s) -2.41 2.87 -1.48; Ru(s) -4.43 1.28 -0.66; Ru(s) -4.72 4.02 -0.62; Ru(s) -0.08 3.14 -0.10"}}, "run_times": ["a search for a fragment's poses with the learned potential PET-MAD (93 atoms): 734 s on 16 vCPUs (AMD EPYC).", "a search for a step's saddles with the learned potential PET-MAD (93 atoms): 750 s on 16 vCPUs (AMD EPYC).", "rev-vdW-DF2 search for a saddle and its ends in our DFT code, with the learned potential PET-MAD choosing the steps (93 atoms): 1,953 s on 16 vCPUs (Intel Xeon).", "rev-vdW-DF2 relaxation of a slab in our DFT code (80 atoms): 45 s on 16 vCPUs (AMD EPYC).", "rev-vdW-DF2 single point on a slab in our DFT code, with a search for lower electronic states, 3 runs (80 to 93 atoms): 31 to 541 s each on 16 vCPUs (AMD EPYC).", "r²SCAN+rVV10 single point on a slab in our DFT code, with a search for lower electronic states, 2 runs (80 to 93 atoms): 170 to 341 s each on 16 vCPUs (AMD EPYC, Intel Xeon).", "optB88-vdW single point on a slab in our DFT code, with a search for lower electronic states, 2 runs (80 to 93 atoms): 45 to 67 s each on 16 vCPUs (AMD EPYC).", "RPBE single point on a slab in our DFT code, with a search for lower electronic states, 2 runs (80 to 93 atoms): 39 to 189 s each on 16 vCPUs (AMD EPYC, Intel Xeon).", "searches for saddles and their ends with a learned potential, and not DFT (93 atoms): 28 s on one shared H100.", "rev-vdW-DF2 force constants of an adsorbate by finite differences in our DFT code, 3 runs (93 atoms): 656 to 990 s each on 16 vCPUs (AMD EPYC, Intel Xeon)."]}